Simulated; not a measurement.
{"material": "amorphous Si₁O₁.₇₁N₀.₁₉ on Ge", "family": "amorphous insulators on silicon, germanium and other cubic channels", "design": {"channel": "Ge", "host": "Si", "guest": null, "share": 0.4, "nitrogen": 0.1}, "what": "one periodic stack of amorphous Si₁O₁.₇₁N₀.₁₉ and Ge(001), with two interfaces", "formula": "Ge88N12O98Si50", "method": "A stack is periodic, with two abrupt interfaces on Ge(001), and has no native oxide, interlayer, hydrogen or fixed charge. The insulator has just enough extra anions to take the electrons of the faces' cut bonds. The insulator was melted and quenched between the faces by the learned potential PET-MAD, with every mass set to 25 u, under restraints that keep the channel whole, its back bonds free of anions, the anions apart and the film unpolarised. Then r²SCAN relaxed it for up to about eight steps at one k-point, with the channel's inner planes held, and lined up the two sides by the potentials at their atoms. The insulator's edges are medians over 6 cells of the glass alone, which PET-MAD quenched and r²SCAN relaxed. They are from PBE0 with 1/ε∞ of exact exchange, in one snapshot of PET-MAD's zero-point and 300 K vibrations. The channel's edges are HSE06's at r²SCAN's lattice, with the valence edge raised as spin–orbit coupling raises r²SCAN's. The code is our DFT code, but for the channel's lattice and spin–orbit shift and the glass's ε∞, which are VASP's.", "check_against_measurements": {"summary": "This method failed its check, against internal photoemission from one group on 12 channels and photoemission from seven groups on silicon. Between channels, a change in the insulator's conduction edge over the channel's valence edge was 0.68 eV off (root mean square), where 0.5 was allowed and predicting no change gives 0.70. A change of insulator was 0.69 eV off for electrons, against 0.64, and 0.87 for holes, against 0.92. Without silica, both were about twice as far off as predicting no change. Against internal photoemission, the conduction edges of insulators other than silica lay 0.5 eV too low on silicon, on average, and 0.5 eV too high on germanium. Barriers for holes were 0.7 eV too high on average, and Al₂O₃'s and HfO₂'s on silicon 0.9 to 2.3 eV too high. Nine of the alloy channels weren't compared, SiGe among them. The channel's gap, which the barrier for electrons subtracts, is unchecked, as are the density, the permittivity and the bonds.", "properties": {}}, "caveats": ["The potential feels no long-range field, and it sets where the ions near the interface end up, and so the interface's dipole. Melting eight pairs again in r²SCAN moved their mean barriers by up to 0.7 eV, and the standard errors leave that out.", "A stack has a gap if r²SCAN gives it over 0.3 eV at its one k-point. The others are averaged in, and the mean is unsound if they are the majority.", "By our own rule, a cell is partly crystallised if its cations' strongest Bragg peak is over half a perfect crystal's. Glassy ones have 0.15 to 0.4 of it, and some lie between.", "The hybrid's gaps of these glasses can miss those of real films by about 2 eV either way. Silica's is 9.9 eV against a measured 8.9 (Afanas'ev and Stesmans, 2000)."], "this_stack": {"electron_barrier_ev": null, "hole_barrier_ev": null, "r2scan_gap_at_one_k_point_ev": 0.011}, "mean_of_all_stacks": {"electron_barrier_ev": null, "hole_barrier_ev": null, "percent_with_a_gap": 40.0}, "partly_crystallised": false, "strongest_bragg_peak_of_the_cations": 0.192, "mean_atom_of_the_channel_faces": {"bonds_to_insulator_anions": 1.562, "bonds_to_insulator_cations": 0.062, "bonds_along_the_face": 0.375, "share_with_under_four_bonds": 0.062}, "largest_force_left_ev_angstrom": 0.094, "quench_ps": 13.8, "structure_from_learned_potential": {"lattice_angstrom": [[11.361, 0.0, 0.0], [0.0, 11.361, 0.0], [0.0, 0.0, 34.516]], "sites_fractional": [["Ge", 0.0212, 0.9803, 0.415], ["Ge", 0.1969, 0.2216, 0.4182], ["Ge", 0.0579, 0.5324, 0.4281], ["Ge", 0.2727, 0.7374, 0.4088], ["Ge", 0.5352, 0.0445, 0.4088], ["Ge", 0.7131, 0.1946, 0.4019], ["Ge", 0.5534, 0.5327, 0.4044], ["Ge", 0.7069, 0.6944, 0.4067], ["Ge", 0.1136, 0.3766, 0.3753], ["Ge", 0.3703, 0.1388, 0.3739], ["Ge", 0.1412, 0.867, 0.37], ["Ge", 0.3857, 0.6103, 0.3678], ["Ge", 0.6312, 0.3661, 0.3675], ["Ge", 0.8754, 0.0939, 0.3699], ["Ge", 0.62, 0.8704, 0.3731], ["Ge", 0.8916, 0.6163, 0.3779], ["Ge", 0.9926, 0.2456, 0.3318], ["Ge", 0.2549, 0.0044, 0.3306], ["Ge", 0.0015, 0.7475, 0.3318], ["Ge", 0.2459, 0.491, 0.3307], ["Ge", 0.4943, 0.2529, 0.3286], ["Ge", 0.7447, 0.9852, 0.3282], ["Ge", 0.4975, 0.7499, 0.3289], ["Ge", 0.762, 0.4997, 0.3308], ["Ge", 0.125, 0.125, 0.288], ["Ge", 0.375, 0.375, 0.288], ["Ge", 0.125, 0.625, 0.288], ["Ge", 0.375, 0.875, 0.288], ["Ge", 0.625, 0.125, 0.288], ["Ge", 0.875, 0.375, 0.288], ["Ge", 0.625, 0.625, 0.288], ["Ge", 0.875, 0.875, 0.288], ["Ge", 0.0, 0.0, 0.2469], ["Ge", 0.25, 0.25, 0.2469], ["Ge", 0.0, 0.5, 0.2469], ["Ge", 0.25, 0.75, 0.2469], ["Ge", 0.5, 0.0, 0.2469], ["Ge", 0.75, 0.25, 0.2469], ["Ge", 0.5, 0.5, 0.2469], ["Ge", 0.75, 0.75, 0.2469], ["Ge", 0.125, 0.375, 0.2057], ["Ge", 0.375, 0.125, 0.2057], ["Ge", 0.125, 0.875, 0.2057], ["Ge", 0.375, 0.625, 0.2057], ["Ge", 0.625, 0.375, 0.2057], ["Ge", 0.875, 0.125, 0.2057], ["Ge", 0.625, 0.875, 0.2057], ["Ge", 0.875, 0.625, 0.2057], ["Ge", 0.0, 0.25, 0.1646], ["Ge", 0.25, 0.0, 0.1646], ["Ge", 0.0, 0.75, 0.1646], ["Ge", 0.25, 0.5, 0.1646], ["Ge", 0.5, 0.25, 0.1646], ["Ge", 0.75, 0.0, 0.1646], ["Ge", 0.5, 0.75, 0.1646], ["Ge", 0.75, 0.5, 0.1646], ["Ge", 0.125, 0.125, 0.1234], ["Ge", 0.375, 0.375, 0.1234], ["Ge", 0.125, 0.625, 0.1234], ["Ge", 0.375, 0.875, 0.1234], ["Ge", 0.625, 0.125, 0.1234], ["Ge", 0.875, 0.375, 0.1234], ["Ge", 0.625, 0.625, 0.1234], ["Ge", 0.875, 0.875, 0.1234], ["Ge", 0.0025, 0.9912, 0.0808], ["Ge", 0.254, 0.2562, 0.0842], ["Ge", 0.9945, 0.503, 0.0826], ["Ge", 0.2478, 0.7601, 0.0822], ["Ge", 0.4913, 0.0105, 0.0853], ["Ge", 0.7467, 0.2606, 0.0791], ["Ge", 0.5072, 0.498, 0.081], ["Ge", 0.7476, 0.7572, 0.0813], ["Ge", 0.1325, 0.3838, 0.0454], ["Ge", 0.3944, 0.1534, 0.0433], ["Ge", 0.1346, 0.8805, 0.0341], ["Ge", 0.3775, 0.6298, 0.0461], ["Ge", 0.6406, 0.407, 0.0324], ["Ge", 0.8748, 0.1228, 0.043], ["Ge", 0.5975, 0.8778, 0.0449], ["Ge", 0.8889, 0.644, 0.0403], ["Ge", 0.0292, 0.2334, 0.0104], ["Ge", 0.2503, 0.0492, 0.0056], ["Ge", 0.0632, 0.6931, 0.9986], ["Ge", 0.2244, 0.5446, 0.0082], ["Ge", 0.517, 0.2745, 0.9929], ["Ge", 0.7171, 0.0178, 0.0081], ["Ge", 0.4573, 0.7716, 0.9982], ["Ge", 0.7544, 0.5753, 0.989], ["O", 0.296, 0.7521, 0.697], ["Si", 0.9495, 0.5608, 0.9242], ["O", 0.8907, 0.8895, 0.5948], ["N", 0.7294, 0.2471, 0.7186], ["O", 0.117, 0.0932, 0.4303], ["O", 0.8445, 0.8268, 0.67], ["O", 0.982, 0.3115, 0.599], ["O", 0.5628, 0.3843, 0.6023], ["O", 0.1078, 0.9107, 0.7826], ["O", 0.7172, 0.6815, 0.4581], ["O", 0.3514, 0.3688, 0.6544], ["Si", 0.9534, 0.3038, 0.9288], ["Si", 0.9157, 0.4832, 0.7969], ["Si", 0.1527, 0.5675, 0.8054], ["O", 0.7089, 0.2425, 0.5661], ["Si", 0.6623, 0.8316, 0.946], ["Si", 0.0832, 0.2762, 0.6319], ["Si", 0.3292, 0.0375, 0.6749], ["Si", 0.7652, 0.862, 0.8063], ["Si", 0.2249, 0.9413, 0.5379], ["O", 0.2111, 0.6921, 0.7974], ["O", 0.914, 0.5956, 0.6899], ["Si", 0.2911, 0.4565, 0.6243], ["O", 0.1044, 0.996, 0.8837], ["O", 0.3784, 0.7833, 0.4435], ["O", 0.6883, 0.8991, 0.5556], ["O", 0.4776, 0.9258, 0.5733], ["Si", 0.9902, 0.0809, 0.8859], ["O", 0.777, 0.697, 0.5751], ["Si", 0.376, 0.9132, 0.9457], ["Si", 0.3837, 0.8285, 0.7248], ["O", 0.6545, 0.8247, 0.779], ["Si", 0.6817, 0.2319, 0.9181], ["Si", 0.6709, 0.3407, 0.6857], ["N", 0.0167, 0.4298, 0.9085], ["O", 0.9463, 0.1488, 0.8474], ["O", 0.6611, 0.3576, 0.785], ["Si", 0.3763, 0.6915, 0.6634], ["O", 0.8147, 0.5222, 0.8275], ["O", 0.8398, 0.515, 0.9513], ["N", 0.5066, 0.7348, 0.7248], ["O", 0.8777, 0.5758, 0.5213], ["O", 0.9638, 0.3222, 0.9753], ["O", 0.275, 0.099, 0.8475], ["O", 0.6042, 0.5967, 0.7855], ["O", 0.8162, 0.2753, 0.9207], ["O", 0.3563, 0.4448, 0.5819], ["O", 0.78, 0.4589, 0.4637], ["O", 0.8978, 0.6369, 0.8888], ["O", 0.0153, 0.5831, 0.7944], ["O", 0.394, 0.2182, 0.5912], ["Si", 0.3989, 0.298, 0.6905], ["O", 0.8256, 0.2578, 0.4306], ["O", 0.6732, 0.1072, 0.8952], ["N", 0.3312, 0.0092, 0.6263], ["O", 0.3121, 0.3249, 0.7269], ["Si", 0.5674, 0.948, 0.5376], ["O", 0.179, 0.2895, 0.4633], ["O", 0.8783, 0.0, 0.8976], ["O", 0.9956, 0.0311, 0.7268], ["O", 0.4128, 0.7836, 0.63], ["O", 0.6903, 0.7015, 0.9646], ["O", 0.6584, 0.5622, 0.5229], ["Si", 0.3723, 0.887, 0.601], ["N", 0.1308, 0.3336, 0.5385], ["N", 0.15, 0.4126, 0.6211], ["N", 0.7274, 0.3027, 0.6433], ["Si", 0.4524, 0.3398, 0.5756], ["O", 0.5318, 0.3402, 0.6968], ["Si", 0.6775, 0.5536, 0.4767], ["Si", 0.621, 0.2181, 0.5289], ["O", 0.1047, 0.186, 0.7969], ["Si", 0.2163, 0.2115, 0.8258], ["Si", 0.8093, 0.5459, 0.7172], ["O", 0.5093, 0.3127, 0.5335], ["O", 0.1388, 0.1447, 0.9883], ["O", 0.8757, 0.8403, 0.5208], ["O", 0.4456, 0.4449, 0.7715], ["O", 0.0597, 0.5433, 0.5603], ["O", 0.4118, 0.3388, 0.9619], ["Si", 0.4115, 0.8897, 0.474], ["O", 0.6892, 0.8677, 0.9018], ["O", 0.394, 0.161, 0.6817], ["O", 0.159, 0.2935, 0.8594], ["O", 0.7012, 0.2665, 0.4928], ["O", 0.1642, 0.6462, 0.4297], ["Si", 0.0035, 0.8477, 0.5015], ["O", 0.0582, 0.7149, 0.5036], ["O", 0.3519, 0.0406, 0.9659], ["Si", 0.056, 0.075, 0.6859], ["O", 0.214, 0.4679, 0.7789], ["O", 0.407, 0.9484, 0.7013], ["Si", 0.5784, 0.4729, 0.8831], ["Si", 0.7711, 0.5734, 0.5524], ["N", 0.8545, 0.4482, 0.7536], ["O", 0.0303, 0.6538, 0.9492], ["N", 0.5136, 0.8472, 0.9534], ["Si", 0.0775, 0.4068, 0.5765], ["O", 0.3193, 0.2758, 0.8023], ["Si", 0.0803, 0.3426, 0.4939], ["Si", 0.7438, 0.9877, 0.8819], ["O", 0.8777, 0.907, 0.7821], ["O", 0.2641, 0.8486, 0.5716], ["O", 0.5315, 0.4538, 0.84], ["N", 0.004, 0.7828, 0.7285], ["O", 0.6222, 0.2027, 0.9614], ["Si", 0.94, 0.8785, 0.6381], ["O", 0.3333, 0.8587, 0.7671], ["O", 0.3255, 0.9291, 0.9029], ["O", 0.5195, 0.8583, 0.5022], ["Si", 0.3664, 0.4514, 0.9364], ["O", 0.2549, 0.071, 0.5539], ["Si", 0.3216, 0.3789, 0.7695], ["Si", 0.5667, 0.462, 0.7945], ["Si", 0.2206, 0.8332, 0.7945], ["Si", 0.9726, 0.2287, 0.8096], ["O", 0.751, 0.9235, 0.9695], ["Si", 0.79, 0.6262, 0.8579], ["O", 0.7082, 0.4789, 0.6935], ["O", 0.0871, 0.9317, 0.527], ["O", 0.2604, 0.4136, 0.9089], ["N", 0.5771, 0.0833, 0.5218], ["O", 0.9427, 0.2942, 0.4905], ["O", 0.0431, 0.2167, 0.6735], ["O", 0.9955, 0.0045, 0.6501], ["Si", 0.2896, 0.1237, 0.596], ["O", 0.2521, 0.8713, 0.8383], ["N", 0.0621, 0.4907, 0.4795], ["O", 0.3114, 0.5492, 0.9653], ["O", 0.1611, 0.529, 0.8513], ["Si", 0.7021, 0.3472, 0.5977], ["O", 0.1745, 0.1774, 0.6162], ["O", 0.0322, 0.7684, 0.6479], ["O", 0.7869, 0.7492, 0.8351], ["O", 0.7728, 0.4641, 0.5819], ["O", 0.1948, 0.0435, 0.691], ["Si", 0.95, 0.735, 0.6868], ["Si", 0.6266, 0.7044, 0.7547], ["O", 0.5529, 0.5149, 0.4558], ["Si", 0.0188, 0.5837, 0.5169], ["O", 0.496, 0.6581, 0.6906], ["O", 0.9779, 0.37, 0.8177], ["O", 0.0209, 0.1833, 0.9173], ["O", 0.293, 0.9186, 0.4974], ["O", 0.9882, 0.8972, 0.457], ["Si", 0.2382, 0.9764, 0.8682], ["Si", 0.1466, 0.4188, 0.8807], ["O", 0.474, 0.5123, 0.9129], ["O", 0.6753, 0.579, 0.8827], ["O", 0.7473, 0.6657, 0.7338], ["O", 0.3148, 0.8221, 0.9784], ["Si", 0.8143, 0.3214, 0.4725], ["O", 0.7301, 0.9691, 0.836], ["O", 0.6155, 0.3426, 0.8989], ["Si", 0.7768, 0.315, 0.7589], ["Si", 0.9938, 0.9078, 0.7528], ["Si", 0.8078, 0.8314, 0.562], ["O", 0.3115, 0.5858, 0.6424], ["O", 0.4459, 0.0057, 0.4484], ["O", 0.8599, 0.219, 0.7816]]}, "structure_after_r2scan": {"lattice_angstrom": [[11.361, 0.0, 0.0], [0.0, 11.361, 0.0], [0.0, 0.0, 34.516]], "sites_fractional": [["Ge", 0.0112, 0.9757, 0.4114], ["Ge", 0.1819, 0.2167, 0.4183], ["Ge", 0.0439, 0.5284, 0.4263], ["Ge", 0.2618, 0.731, 0.4088], ["Ge", 0.5307, 0.0415, 0.4074], ["Ge", 0.708, 0.1905, 0.4008], ["Ge", 0.542, 0.5306, 0.4012], ["Ge", 0.6966, 0.6896, 0.4058], ["Ge", 0.1097, 0.3758, 0.3751], ["Ge", 0.3668, 0.1368, 0.3736], ["Ge", 0.1347, 0.8609, 0.369], ["Ge", 0.3781, 0.6131, 0.3663], ["Ge", 0.6274, 0.3638, 0.3674], ["Ge", 0.8715, 0.0962, 0.3686], ["Ge", 0.6173, 0.8685, 0.3729], ["Ge", 0.8835, 0.6185, 0.3777], ["Ge", 0.9915, 0.244, 0.3311], ["Ge", 0.2518, 0.0018, 0.3305], ["Ge", 0.9973, 0.7428, 0.3305], ["Ge", 0.2431, 0.4895, 0.3298], ["Ge", 0.4921, 0.2502, 0.3282], ["Ge", 0.7423, 0.9834, 0.3276], ["Ge", 0.4967, 0.7496, 0.3281], ["Ge", 0.759, 0.4974, 0.3306], ["Ge", 0.125, 0.125, 0.288], ["Ge", 0.375, 0.375, 0.288], ["Ge", 0.125, 0.625, 0.288], ["Ge", 0.375, 0.875, 0.288], ["Ge", 0.625, 0.125, 0.288], ["Ge", 0.875, 0.375, 0.288], ["Ge", 0.625, 0.625, 0.288], ["Ge", 0.875, 0.875, 0.288], ["Ge", 0.0, 0.0, 0.2469], ["Ge", 0.25, 0.25, 0.2469], ["Ge", 0.0, 0.5, 0.2469], ["Ge", 0.25, 0.75, 0.2469], ["Ge", 0.5, 0.0, 0.2469], ["Ge", 0.75, 0.25, 0.2469], ["Ge", 0.5, 0.5, 0.2469], ["Ge", 0.75, 0.75, 0.2469], ["Ge", 0.125, 0.375, 0.2057], ["Ge", 0.375, 0.125, 0.2057], ["Ge", 0.125, 0.875, 0.2057], ["Ge", 0.375, 0.625, 0.2057], ["Ge", 0.625, 0.375, 0.2057], ["Ge", 0.875, 0.125, 0.2057], ["Ge", 0.625, 0.875, 0.2057], ["Ge", 0.875, 0.625, 0.2057], ["Ge", 0.0, 0.25, 0.1646], ["Ge", 0.25, 0.0, 0.1646], ["Ge", 0.0, 0.75, 0.1646], ["Ge", 0.25, 0.5, 0.1646], ["Ge", 0.5, 0.25, 0.1646], ["Ge", 0.75, 0.0, 0.1646], ["Ge", 0.5, 0.75, 0.1646], ["Ge", 0.75, 0.5, 0.1646], ["Ge", 0.125, 0.125, 0.1234], ["Ge", 0.375, 0.375, 0.1234], ["Ge", 0.125, 0.625, 0.1234], ["Ge", 0.375, 0.875, 0.1234], ["Ge", 0.625, 0.125, 0.1234], ["Ge", 0.875, 0.375, 0.1234], ["Ge", 0.625, 0.625, 0.1234], ["Ge", 0.875, 0.875, 0.1234], ["Ge", 0.0015, 0.9897, 0.0806], ["Ge", 0.2534, 0.2557, 0.0837], ["Ge", 0.9935, 0.5022, 0.0822], ["Ge", 0.2455, 0.7608, 0.0817], ["Ge", 0.4925, 0.0094, 0.0847], ["Ge", 0.745, 0.2601, 0.0786], ["Ge", 0.5062, 0.4979, 0.0809], ["Ge", 0.7469, 0.7563, 0.0816], ["Ge", 0.127, 0.3783, 0.0439], ["Ge", 0.3889, 0.1477, 0.0421], ["Ge", 0.1285, 0.8751, 0.0323], ["Ge", 0.3687, 0.6224, 0.0459], ["Ge", 0.6318, 0.4024, 0.0305], ["Ge", 0.8722, 0.1201, 0.0423], ["Ge", 0.5878, 0.8651, 0.0446], ["Ge", 0.8828, 0.6406, 0.0393], ["Ge", 0.0254, 0.2271, 0.0081], ["Ge", 0.2439, 0.0442, 0.0046], ["Ge", 0.0542, 0.6856, 0.9968], ["Ge", 0.2157, 0.5398, 0.0069], ["Ge", 0.506, 0.269, 0.9911], ["Ge", 0.7255, 0.9892, 0.0114], ["Ge", 0.4434, 0.7599, 0.9955], ["Ge", 0.7486, 0.5684, 0.9887], ["O", 0.2733, 0.7316, 0.6994], ["Si", 0.9374, 0.5501, 0.9226], ["O", 0.8801, 0.8794, 0.5912], ["N", 0.7071, 0.2424, 0.7142], ["O", 0.1345, 0.0694, 0.4205], ["O", 0.8266, 0.8133, 0.6656], ["O", 0.9506, 0.3041, 0.5966], ["O", 0.5304, 0.3816, 0.5985], ["O", 0.0903, 0.8975, 0.78], ["O", 0.6998, 0.6746, 0.4572], ["O", 0.3133, 0.3385, 0.6506], ["Si", 0.9397, 0.2929, 0.9267], ["Si", 0.8975, 0.4709, 0.7935], ["Si", 0.1351, 0.5553, 0.803], ["O", 0.6807, 0.2563, 0.5587], ["Si", 0.6504, 0.8226, 0.9452], ["Si", 0.0529, 0.2677, 0.6294], ["Si", 0.3079, 0.029, 0.6726], ["Si", 0.7484, 0.849, 0.8048], ["Si", 0.2057, 0.936, 0.5338], ["O", 0.1939, 0.6799, 0.7948], ["O", 0.8965, 0.5854, 0.687], ["Si", 0.2601, 0.4412, 0.6243], ["O", 0.0868, 0.9843, 0.8812], ["O", 0.369, 0.7814, 0.4426], ["O", 0.6769, 0.918, 0.5545], ["O", 0.4645, 0.9016, 0.5763], ["Si", 0.9732, 0.0702, 0.883], ["O", 0.7443, 0.7033, 0.5707], ["Si", 0.3633, 0.9041, 0.9437], ["Si", 0.3626, 0.8163, 0.7239], ["O", 0.6372, 0.8108, 0.7777], ["Si", 0.6676, 0.2227, 0.9164], ["Si", 0.6459, 0.3339, 0.6818], ["N", 0.0036, 0.4189, 0.9065], ["O", 0.9277, 0.1368, 0.8443], ["O", 0.6429, 0.3453, 0.7822], ["Si", 0.3498, 0.6771, 0.6639], ["O", 0.7981, 0.5118, 0.8244], ["O", 0.8277, 0.5057, 0.9501], ["N", 0.4896, 0.7274, 0.7226], ["O", 0.8449, 0.5722, 0.5193], ["O", 0.9531, 0.3102, 0.9731], ["O", 0.2563, 0.0861, 0.8445], ["O", 0.5857, 0.5833, 0.7818], ["O", 0.802, 0.2669, 0.9188], ["O", 0.3209, 0.4366, 0.581], ["O", 0.7404, 0.4461, 0.4643], ["O", 0.8853, 0.6235, 0.8866], ["O", 0.9982, 0.5698, 0.7912], ["O", 0.3667, 0.21, 0.5876], ["Si", 0.3764, 0.2847, 0.6877], ["O", 0.8139, 0.2499, 0.4329], ["O", 0.6588, 0.0975, 0.8935], ["N", 0.305, 0.0021, 0.6237], ["O", 0.292, 0.3139, 0.7243], ["Si", 0.5444, 0.9436, 0.5401], ["O", 0.1143, 0.2642, 0.4613], ["O", 0.8628, 0.9886, 0.8952], ["O", 0.9764, 0.0189, 0.7245], ["O", 0.3672, 0.7686, 0.629], ["O", 0.6782, 0.6936, 0.9649], ["O", 0.625, 0.5612, 0.5215], ["Si", 0.3455, 0.8762, 0.5997], ["N", 0.0993, 0.3281, 0.5373], ["N", 0.1164, 0.4068, 0.6199], ["N", 0.6839, 0.2859, 0.6376], ["Si", 0.4185, 0.3348, 0.5729], ["O", 0.5057, 0.3399, 0.6912], ["Si", 0.6473, 0.5509, 0.4755], ["Si", 0.5832, 0.2167, 0.526], ["O", 0.0859, 0.174, 0.794], ["Si", 0.1976, 0.199, 0.823], ["Si", 0.7905, 0.5347, 0.7137], ["O", 0.473, 0.3129, 0.5299], ["O", 0.1329, 0.1379, 0.9855], ["O", 0.8527, 0.8412, 0.517], ["O", 0.4279, 0.4307, 0.7692], ["O", 0.0274, 0.5372, 0.5577], ["O", 0.3978, 0.3306, 0.9605], ["Si", 0.4021, 0.8881, 0.473], ["O", 0.6755, 0.8578, 0.9008], ["O", 0.383, 0.1458, 0.6816], ["O", 0.143, 0.2827, 0.8566], ["O", 0.6584, 0.2429, 0.4863], ["O", 0.1593, 0.633, 0.4302], ["Si", 0.9801, 0.842, 0.4972], ["O", 0.0268, 0.7062, 0.4991], ["O", 0.3432, 0.0307, 0.9646], ["Si", 0.0343, 0.0664, 0.6838], ["O", 0.1967, 0.4552, 0.7768], ["O", 0.3791, 0.9312, 0.6975], ["Si", 0.564, 0.4622, 0.8808], ["Si", 0.7383, 0.5761, 0.5505], ["N", 0.8352, 0.4369, 0.75], ["O", 0.0178, 0.643, 0.948], ["N", 0.5018, 0.8393, 0.9522], ["Si", 0.045, 0.4028, 0.5753], ["O", 0.3015, 0.2612, 0.7992], ["Si", 0.0372, 0.3346, 0.4937], ["Si", 0.7278, 0.9775, 0.8801], ["O", 0.8602, 0.891, 0.7795], ["O", 0.2447, 0.8429, 0.5673], ["O", 0.5162, 0.4443, 0.8377], ["N", 0.9891, 0.7724, 0.7248], ["O", 0.6101, 0.1971, 0.9598], ["Si", 0.9239, 0.8676, 0.6352], ["O", 0.3172, 0.8495, 0.7664], ["O", 0.3092, 0.9217, 0.9012], ["O", 0.5049, 0.8554, 0.5035], ["Si", 0.3525, 0.4417, 0.9344], ["O", 0.228, 0.0651, 0.5513], ["Si", 0.3034, 0.366, 0.7672], ["Si", 0.5489, 0.4493, 0.792], ["Si", 0.2026, 0.821, 0.793], ["Si", 0.9528, 0.2161, 0.8062], ["O", 0.7413, 0.9171, 0.9674], ["Si", 0.7768, 0.6135, 0.8559], ["O", 0.6918, 0.4695, 0.6885], ["O", 0.0697, 0.9222, 0.5215], ["O", 0.2477, 0.4033, 0.9064], ["N", 0.5301, 0.0825, 0.5269], ["O", 0.8975, 0.2949, 0.498], ["O", 0.0137, 0.2072, 0.6709], ["O", 0.9786, 0.9929, 0.6479], ["Si", 0.2615, 0.1166, 0.5935], ["O", 0.2323, 0.8574, 0.837], ["N", 0.0284, 0.4813, 0.4772], ["O", 0.2985, 0.5405, 0.9633], ["O", 0.1442, 0.5179, 0.8489], ["Si", 0.6708, 0.3497, 0.5939], ["O", 0.1453, 0.1714, 0.6129], ["O", 0.0176, 0.7589, 0.6455], ["O", 0.7726, 0.7375, 0.8337], ["O", 0.7404, 0.471, 0.5819], ["O", 0.1746, 0.0437, 0.6888], ["Si", 0.932, 0.724, 0.6836], ["Si", 0.6102, 0.6926, 0.7524], ["O", 0.5247, 0.5198, 0.4525], ["Si", 0.9858, 0.5772, 0.514], ["O", 0.4796, 0.6559, 0.6877], ["O", 0.9579, 0.357, 0.8144], ["O", 0.0052, 0.172, 0.9144], ["O", 0.2807, 0.9209, 0.4944], ["O", 0.9685, 0.8926, 0.4528], ["Si", 0.221, 0.9649, 0.8663], ["Si", 0.1327, 0.4076, 0.8785], ["O", 0.4605, 0.5018, 0.9109], ["O", 0.6619, 0.5673, 0.8806], ["O", 0.7293, 0.6551, 0.7304], ["O", 0.3015, 0.8105, 0.9753], ["Si", 0.7773, 0.3107, 0.4736], ["O", 0.7136, 0.9569, 0.8341], ["O", 0.6019, 0.3319, 0.8961], ["Si", 0.7567, 0.3036, 0.7551], ["Si", 0.9758, 0.8954, 0.7504], ["Si", 0.788, 0.8349, 0.5588], ["O", 0.2932, 0.5617, 0.6463], ["O", 0.4465, 0.0007, 0.4477], ["O", 0.8416, 0.207, 0.7773]]}, "definitions": "The barrier for holes is the channel's valence edge less the insulator's, and that for electrons is the insulator's conduction edge less the channel's. By our own rule, the glass's valence edge passes over one filled level for every 20 anions, which in oxides usually puts it 0.2 to 0.7 eV under the highest, and with nitrogen can put it further. Its conduction edge passes over up to as many empty levels that are spread over fewer than ten atoms.", "notes_on_the_results": {"why_null": "Most of this design's stacks have no gap, so charge can cross their interfaces and pin the line-up. The mean barriers are left null, as are those of each stack with no gap."}, "run_times": ["r²SCAN and HSE06 on the channel's crystal in our DFT code (8 atoms): 44 s on 16 vCPUs (Intel Xeon).", "melt, quench and vibrations of the glass with PET-MAD, 6 runs (119 atoms): 1,652 to 2,579 s each on 4 vCPUs (AMD EPYC).", "r²SCAN relaxation of the glass in our DFT code, 6 runs (119 atoms): 101 to 241 s each on 16 vCPUs (AMD EPYC, Intel Xeon).", "levels of the glass in our DFT code, once with HSE06 and twice with dielectric-dependent PBE0, 6 runs (119 atoms): 208 to 285 s each on 16 vCPUs (AMD EPYC).", "melt and quench of the insulator on the channel with PET-MAD, 10 runs (248 atoms): 564 to 1,825 s each on 16 vCPUs (AMD EPYC, Intel Xeon).", "r²SCAN relaxation of the stack in our DFT code, 10 runs (248 atoms): 279 to 970 s each on 16 vCPUs (AMD EPYC, Intel Xeon)."]}